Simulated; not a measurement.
{"title": "Pd dissolved in AuAl₂", "series": ["Guests in AuAl₂, on the Al site", "Guests in AuAl₂, on the Au site", "Pd in intermetallic compounds, on a host atom's site"], "method": "Plane-wave PAW DFT in our DFT code, in a neutral periodic cell of the ideal crystal, of fixed size, at 0 K, with no zero-point energy or spin–orbit coupling. The learned potential PET-MAD-S 1.6 proposed starting structures, and gives none of the values. r²SCAN relaxed them with quicker settings: a 2×2×2 k-mesh, a smearing of 0.2 eV, coarser grids, larger cores for a host's late metals, and plane waves that fade out around 390 eV. r²SCAN's energies are single points at those structures, on a 6×6×6 mesh (interpolated from a coarser one) with that cutoff at 450 eV and a search for lower electronic and magnetic states, and are extrapolated from a smearing of 0.1 eV to none. PBEsol, RPBE and optB86b-vdW gave single points on the coarse mesh, with spin only where r²SCAN has moments and with those structures stretched to each one's own lattice, and take r²SCAN's correction for the mesh.", "definitions": "A solution energy is that of putting one guest atom in the crystal, and is positive where that costs energy. The guest comes from face-centred cubic Pd. A removed host atom goes to a reservoir at either of two limits. Each is where the host meets that pure element (face-centred cubic Au; face-centred cubic Al) or, if that comes first, where the other element's vacancies cost nothing. Each method has its own limits, which are named as in r²SCAN. These are outer bounds, which ignore antisites, the host's other compounds and any that the guest would form. A relaxation volume is by how much the defect would swell a free crystal, from the cell's pressure. The strain energy is roughly what that swelling would take off the solution energy, and hasn't been taken off. A route's highest saddle includes the making of any vacancy, and so is its activation energy in equilibrium, along its easiest direction. Routes and sites that aren't listed aren't compared, and may be lower.", "known_errors": "These solution energies haven't been checked against measurements. In compounds, activation energies were on average 51% off the measured ones, and 9 of 10 were too high. That misses our mark for the values. In tests, a final mesh 1.6 times as dense moved 9 solution energies by 0.03 eV on average (0.9% of their size, and 0.06 eV at most). Cells of twice the size moved 15 solution energies by 0.05 eV on average (1.4% of their size, and 0.19 eV at most). VASP in our DFT code's place moved 9 solution energies by 0.01 eV on average (0.3% of their size, and 0.03 eV at most).", "doubts": ["Some of these results are doubtful; see the notes after them."], "host": {"name": "AuAl₂", "structure": "fluorite", "space_group": "Fm-3m (225)", "r²SCAN lattice constants, Å": [6.012, 6.012, 6.012], "r²SCAN bulk modulus, GPa": 118, "supercell": "96 sites, at least 12.02 Å from their images", "formation energy, eV per atom": {"r²SCAN": -0.48, "PBEsol": -0.45, "RPBE": -0.42, "optB86b-vdW": -0.44}, "r²SCAN mean Bader charges, e": {"Au": -3.81, "Al": 1.9}, "r²SCAN chemical potentials, in eV from the pure elements'": {"Au-rich": {"Au": 0.0, "Al": -0.73}, "Al-rich": {"Au": -1.45, "Al": 0.0}}}, "sites": {"on the Au site": {"solution energy, eV": {"against pure Au": {"r²SCAN": -0.52, "PBEsol": -0.58, "RPBE": -0.66, "optB86b-vdW": -0.63}, "Au-rich": {"r²SCAN": -0.52, "PBEsol": -0.58, "RPBE": -0.66, "optB86b-vdW": -0.63}, "Al-rich": {"r²SCAN": -1.97, "PBEsol": -1.93, "RPBE": -1.91, "optB86b-vdW": -1.95}}, "agreement": "r²SCAN, PBEsol, RPBE and optB86b-vdW put its value against pure Au from -0.66 to -0.52 eV, a spread of 27% of r²SCAN's value.", "in r²SCAN": {"guest's nearest atoms' distances, Å": {"Al": [2.55, 2.55, 2.55, 2.55, 2.55, 2.55, 2.55, 2.55]}, "guest's Bader charge, e": -3.83, "guest's Bader volume, Å³": 36.4, "guest's moment, μB": 0.0, "relaxation volume, Å³": -2.5, "those distances in the perfect crystal, Å": {"Al": [2.6, 2.6, 2.6, 2.6, 2.6, 2.6, 2.6, 2.6]}, "guest's distance from the site, Å": 0.0, "largest move of a host atom, Å": 0.06, "strain energy of the fixed cell, eV": 0.0, "atoms around the guest (x y z from it, Å)": "Al 1.47 -1.47 -1.47; Al -1.47 -1.47 -1.47; Al -1.47 -1.47 1.47; Al 1.47 -1.47 1.47; Al -1.47 1.47 -1.47; Al 1.47 1.47 -1.47; Al 1.47 1.47 1.47; Al -1.47 1.47 1.47"}}, "on the Al site": {"solution energy, eV": {"against pure Al": {"r²SCAN": 0.63, "PBEsol": 0.49, "RPBE": 0.29, "optB86b-vdW": 0.44}, "Au-rich": {"r²SCAN": -0.09, "PBEsol": -0.18, "RPBE": -0.34, "optB86b-vdW": -0.23}, "Al-rich": {"r²SCAN": 0.63, "PBEsol": 0.49, "RPBE": 0.29, "optB86b-vdW": 0.44}}, "agreement": "r²SCAN, PBEsol, RPBE and optB86b-vdW put its value against pure Al from 0.29 to 0.63 eV, a spread of 54% of r²SCAN's value.", "in r²SCAN": {"guest's nearest atoms' distances, Å": {"Au": [2.73, 2.73, 2.73, 2.73], "Al": [2.92, 2.93, 2.93, 2.93, 2.93, 2.93]}, "guest's Bader charge, e": -0.45, "guest's Bader volume, Å³": 21.1, "guest's moment, μB": 0.0, "relaxation volume, Å³": 1.4, "those distances in the perfect crystal, Å": {"Au": [2.6, 2.6, 2.6, 2.6], "Al": [3.01, 3.01, 3.01, 3.01, 3.01, 3.01]}, "guest's distance from the site, Å": 0.0, "largest move of a host atom, Å": 0.13, "strain energy of the fixed cell, eV": 0.0, "atoms around the guest (x y z from it, Å)": "Au -1.58 -1.58 1.58; Au -1.58 1.58 -1.58; Au 1.58 -1.58 -1.58; Au 1.58 1.58 1.58; Al -2.92 0.00 0.00; Al 0.00 -2.93 0.00; Al 0.00 0.00 -2.93; Al 0.00 0.00 2.93; Al 0.00 2.93 0.00; Al 2.93 0.00 0.00"}}}, "compared": {"Au-rich": {"lowest of these sites": {"r²SCAN": "Au site", "PBEsol": "Au site", "RPBE": "Au site", "optB86b-vdW": "Au site"}, "each route's highest saddle over the guest on its lowest site, eV": {"by Al vacancies": {"r²SCAN": 2.31, "PBEsol": 2.41, "RPBE": 1.81, "optB86b-vdW": 2.25}}}, "Al-rich": {"lowest of these sites": {"r²SCAN": "Au site", "PBEsol": "Au site", "RPBE": "Au site", "optB86b-vdW": "Au site"}, "each route's highest saddle over the guest on its lowest site, eV": {"by Al vacancies": {"r²SCAN": 5.21, "PBEsol": 5.13, "RPBE": 4.31, "optB86b-vdW": 4.89}}}}, "notes_on_the_results": {"doubts": ["The route by Al vacancies has doubts, which its own record lists."]}, "run_times": ["r²SCAN relaxation of the perfect supercell, in our DFT code (96 atoms): 43 s on 16 vCPUs (AMD EPYC).", "r²SCAN single points at the full cutoff, on the fine mesh with a search for lower electronic states, and on the coarse mesh, in our DFT code, 3 runs (96 atoms): 25 to 36 s each on one H100.", "single points in PBEsol, RPBE, optB86b-vdW, in our DFT code, 3 runs (96 atoms): 11 to 14 s each on one H100.", "relaxations of a reference crystal or molecule in each functional, in our DFT code, 8 runs (1 to 3 atoms): 5 to 15 s each on 8 vCPUs (AMD EPYC, Intel Xeon).", "a search for single sites' forms with the learned potential PET-MAD-S 1.6, which only proposes structures, 2 runs (96 atoms): 54 to 70 s each on 4 vCPUs (AMD EPYC).", "r²SCAN relaxations of one site, in our DFT code, 2 runs (96 atoms): 58 to 60 s each on 8 vCPUs (AMD EPYC 9755, Intel Xeon 6975P-C)."]}